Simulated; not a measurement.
{"formula": "CdSc2S4", "space_group": "Fd-3m", "property": "relaxed structure and formation energy", "method": {"name": "r²SCAN", "program": "dft", "known_error": "On compounds other than oxides and halides in our tests, it missed measured formation enthalpies by 0.06 eV per atom and volumes by 1.6% on average. Its competing phases and elements may have used any of our builds. Put on one zero, their energies agreed within 0.13 meV per atom in nine of ten, but about one magnetic run in fifty ended in another state."}, "notes": ["A learned potential took the relaxation's first steps, and DFT finished it. No distortion of lower symmetry was looked for, except any that an order of spins or orbitals brings, so the crystal may be unstable against one.", "The hull is built from a list of measured and predicted phases of these elements, in the same method. Most of those were relaxed by a learned potential and then loosely by DFT, which in a few left the potential's cell as it was.", "In our tests the cohesive energies of 22 transition metals missed by 0.4 eV per atom on average, and a compound carries its elements' errors in proportion.", "The formation energy is relative to hcp Cd, hcp Sc (ferromagnetic in r²SCAN, unlike the real metal; the moments lower that metal by about 40 meV per Sc atom) and orthorhombic S₈.", "Our list of phases has no other structure of this formula, so none was compared.", "The gap in r²SCAN is typically 20 to 30% too narrow, by our tests."], "values": {"formation_energy_eV_per_atom": -1.822, "energy_above_hull_meV_per_atom": 0, "cohesive_energy_eV_per_atom": 4.81, "band_gap_eV": 1.36, "gap_is_direct": true, "least_direct_gap_eV": 1.36, "density_g_per_cm3": 3.51, "volume_Å3_per_atom": 22.33, "magnetic_order": "none", "dimensions_of_bonding": 3, "is_polar": false, "nearest_neighbours_Å": {"Cd–S": 2.52, "Sc–S": 2.59}, "neighbours": {"Cd": "4 S at 2.52 Å [CdS₄ tetrahedron]", "Sc": "6 S at 2.59 Å [ScS₆ octahedron, angles 85 to 95°]", "S": "1 Cd at 2.52 Å and 3 Sc at 2.59 Å"}, "shortest_distances_of_other_pairs_Å": {"Sc–Sc": 3.81}, "lowest_mixture_of_other_formulas": [{"formula": "Sc2S3", "space_group": "Fddd", "share_of_atoms": 0.714, "formation_energy_eV_per_atom": -2.197, "structure_is_from": "the Materials Project"}, {"formula": "CdS", "space_group": "P6_3mc", "share_of_atoms": 0.286, "formation_energy_eV_per_atom": -0.81, "structure_is_from": "the Materials Project"}], "energy_above_that_mixture_meV_per_atom": -21}, "measured": ["Measured: band gap 2.3 eV (spinel).", "Measured: optical gap 2.3 eV (spinel, optical absorption)."], "structure": {"origin_choice": 2, "cell": {"a": 10.774}, "sites": [["Cd", "8a", 0.125, 0.125, 0.125], ["Sc", "16d", 0.5, 0.5, 0.5], ["S", "32e", 0.2603, 0.2603, 0.2603]], "relaxed_in": "r²SCAN", "before_relaxation": {"source": "a calculated one from the Materials Project", "space_group": "Fd-3m", "origin_choice": 2, "cell": {"a": 10.79}, "sites": [["Cd", "8a", 0.125, 0.125, 0.125], ["Sc", "16d", 0.5, 0.5, 0.5], ["S", "32e", 0.2603, 0.2603, 0.2603]]}}, "notes_on_the_results": {"notes": ["Through its 4 S, Cd shares corners with 12 Sc. Through its 6 S, Sc shares edges with 6 Sc, and corners with 6 Cd.", "The relaxed crystal is itself among the listed phases, one from the Materials Project, and the Materials Project or the COD lists a sample in its space group.", "No moments survive from a start with parallel spins.", "The band gap is direct, at Γ."]}, "run_times": {"relaxation_and_ground_state": ["r²SCAN single point, 2 runs (14 atoms): 9 s (3×3×3 k-mesh, spin-polarised) and 9 s (5×5×5 k-mesh) on 4 vCPUs (AMD EPYC).", "r²SCAN relaxation (14 atoms, 3×3×3 k-mesh, 3 steps): 8 s on 4 vCPUs (AMD EPYC).", "r²SCAN single point with band energies, 2 runs (14 atoms, 3×3×3 k-mesh): 7 s (bands at 2 k-points) and 12 s (bands at 20 k-points) on 4 vCPUs (AMD EPYC).", "Together these used 3.0 vCPU-minutes."]}}